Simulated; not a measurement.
{"formula": "HfZr5", "space_group": "P6/mmm", "property": "vacancy", "of": {"defect": "Hf vacancy", "ends_as": "Zr on Hf's site beside a vacancy of Zr", "charge": 0}, "method": {"name": "r²SCAN supercell, relaxed in a fixed cell", "program": "dft", "known_error": "In 25 pure metals the vacancy's energy was 0.3 eV from the measured one on average and up to 1.1 eV off; no alloy or metallic compound was checked, and of magnetic compounds only two oxides, whose O vacancies were 0.3 and 0.9 eV too high."}, "notes": ["It is in a supercell of 48 atoms that repeats every 10.1 Å.", "In the compound the chemical potential of Hf is at most its element's, and wherever it is lower, the vacancy costs less by as much.", "The values leave out spin–orbit coupling."], "structure": {"cell": {"a": 5.026, "c": 6.282}, "sites": [["Hf", "1a", 0, 0, 0], ["Zr", "1b", 0, 0, 0.5], ["Zr", "4h", "1/3", "2/3", 0.2486]], "relaxed_in": "r²SCAN", "starting_structure": "a calculated one from the Alexandria database"}, "values": {"formation_energy_with_its_atom_put_in_its_element_eV": 2.05, "the_same_with_no_atom_moved_eV": 3.41, "element_as": "hcp Hf (space group P6_3/mmc)", "change_of_net_moment_muB": 0.0}, "ground_state": {"method": "r²SCAN", "program": "dft", "energy_above_hull_meV_per_atom": 1, "magnetic_order": "none"}, "notes_on_the_results": {"notes": ["Relaxing moves the nearest atoms: 14 Zr by between 3.23 Å inwards and 0.10 Å outwards. One Zr atom moves into the empty site and leaves its own, so the defect is an antisite beside a vacancy of Zr. The distances that shorten by 0.4 Å or more, to under 3.6 Å, are 1 Zr–Zr from 5.53 to 3.11 Å, 1 Zr–Zr from 5.80 to 3.25 Å, 1 Zr–Zr from 6.59 to 3.26 Å, 2 Zr–Zr from 5.92 to 3.29 Å, 2 Zr–Zr from 4.26 to 3.30 Å and 2 Zr–Zr from 5.03 to 3.38 Å.", "The final run's finer k-points raised the vacancy's energy by 0.10 eV, which is included. A learned potential (PET-OMat) gave DFT its first guess, and found no other low minimum by pushing the atoms around this vacancy. The potential also relaxed nearby atoms of other elements into the empty site. Only its lowest result was a further starting structure for DFT, with one Zr moved in from 3.3 Å away. That led to the lowest form. A form with the site still empty could persist behind a barrier, which wasn't calculated. Such a search can miss a still lower form. Also relaxed: the same site from its first guess, 1.33 eV higher (its largest move is Zr's 0.03 Å)."]}, "run_times": {"this_property": ["The learned potential PET-OMat, relaxations of a supercell with a vacancy (47 atoms, 1 defect position): 23 s on 16 vCPUs (AMD EPYC).", "r²SCAN relaxation in a fixed cell (47 atoms, 3×3×3 k-mesh, 4 steps): 24 s on 16 vCPUs (AMD EPYC).", "r²SCAN single point, 4 runs (47 atoms): from 14 s (3×3×3 k-mesh) to 62 s (180 k-points) on 16 vCPUs (AMD EPYC), summing to 2.4 min.", "r²SCAN single point, 2 runs (6 atoms): 13 s (6×6×6 k-mesh) and 27 s (1,440 k-points) on 4 vCPUs (Intel Xeon).", "r²SCAN relaxation in a fixed cell, 2 runs (3×3×3 k-mesh, 6 steps): 3.2 min (47 atoms) and 4.2 min (48 atoms) on 16 vCPUs (Intel Xeon).", "r²SCAN single point, 3 runs (47 atoms): from 2.5 min (180 k-points) to 7.8 min (3×3×3 k-mesh, spin-polarised) on 16 vCPUs (Intel Xeon), summing to 18 min.", "Together these used 7.6 vCPU-hours.", "Its runs, timed or not, include those on the perfect crystal, but not any shared ones behind its element's energy.", "Besides those, the learned potential PET-OMat, relaxations with an atom of another element moved into the empty site: 6 min on 16 vCPUs (AMD EPYC), for 64 vacancies at once."]}}